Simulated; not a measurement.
{"formula": "Ba2Zn3As2O2", "space_group": "I4/mmm", "property": "surface energy and band edges", "of": {"face": "(1 0 1)", "terminations": ["As, with Zn at 0.30 Å beneath it as cut", "ZnO, with As at 0.71 Å beneath it as cut"]}, "method": {"name": "r²SCAN on a slab, with HSE06 for the band edges that are marked so", "program": "dft", "known_error": "In our tests on ten faces, ionisation energies were on average 0.4 eV off in HSE06 and 0.8 in r²SCAN, and up to 1.1 and 1.7 too low (MgO), and seven faces' affinities 0.3 and 0.4 eV off on average, and up to 0.9 and 1.2; the surface energy is untested."}, "notes": ["The cut breaks 9.4 Ba–As (3.41 Å), 4.7 Ba–O (2.73 Å), 4.7 Zn–As (2.56 Å) and 2.4 Zn–O (2.08 Å) bonds per nm², besides 4.7 Zn–Zn (2.95 Å) contacts, for the two new faces together.", "The slab's two sides differ, so its energy and stress are their means, and any pair of numbers is in the order of the terminations.", "The slab is bare and stoichiometric. A learned potential (PET-OMat) chose its cut and starting positions, from which r²SCAN relaxed it, with its middle held. A reconstruction may have been missed.", "The remaining notes are on the crystal's structure and ground state.", "The gap of an oxide of Zn, Cd, In or tetravalent Sn in r²SCAN is often half the real one."], "structure": {"cell": {"a": 4.168, "c": 19.912}, "sites": [["Ba", "4e", 0, 0, 0.4113], ["Zn", "2a", 0, 0, 0], ["Zn", "4d", 0, 0.5, 0.25], ["As", "4e", 0, 0, 0.1752], ["O", "4c", 0, 0.5, 0]], "relaxed_in": "r²SCAN", "starting_structure": "a calculated one from the Materials Project", "slab": {"atoms": 45, "thickness_A": 20.4, "surface_cell": {"a": 4.17, "b": 10.38, "gamma": 101.6}}}, "values": {"mean_surface_energy_J_per_m2": 0.77, "ionisation_energy_eV": [3.82, 4.39], "electron_affinity_eV": [3.17, 3.74], "ionisation_energy_hse06_eV": [4.03, 4.55], "electron_affinity_hse06_eV": [2.96, 3.48], "mean_tensile_surface_stress_averaged_over_directions_N_per_m": 0.8, "outer_atoms_move_out_from_slab_middle_A": [{"As": 0.07}, {"Zn": -0.31, "O": -0.23}]}, "ground_state": {"method": "r²SCAN", "program": "dft", "energy_above_hull_meV_per_atom": 6, "magnetic_order": "none"}, "notes_on_the_results": {"notes": ["Another cut of this face gives 0.78 J/m²."]}, "run_times": {"this_property": ["The learned potential PET-OMat, first guess at the structure, which DFT may not use (9 atoms): 11 s on 4 vCPUs (AMD EPYC).", "The learned potential PET-OMat, screening and relaxations of candidate slabs, 3 runs (at most 128 atoms): from 91 s (1 face) to 7.0 min (13 faces) on 16 vCPUs (AMD EPYC), summing to 10 min.", "r²SCAN relaxation in a fixed cell, 2 runs (6 k-points, cell with vacuum): 57 s (54 atoms, 6 steps) and 79 s (72 atoms, 7 steps) on 16 vCPUs (AMD EPYC).", "r²SCAN single point, 4 runs: from 22 s (18 atoms, 96 k-points) to 4.8 min (72 atoms, 8 k-points, cell with vacuum) on 4 vCPUs, summing to 9.3 min.", "r²SCAN relaxation in a fixed cell, 8 runs (cell with vacuum): from 34 s (27 atoms, 12 k-points, 6 steps) to 2.5 min (108 atoms, 6 k-points, 7 steps) on 16 vCPUs (AMD EPYC), summing to 11 min.", "r²SCAN single point, 14 runs (cell with vacuum): from 20 s (54 atoms, 4 k-points) to 2.3 min (45 atoms, 65 k-points) on 16 vCPUs (AMD EPYC), summing to 14 min.", "r²SCAN single point, 6 runs: from 23 s (9 atoms, 189 k-points) to 1.7 min (9 atoms, 1,235 k-points) on 4 vCPUs (AMD EPYC), summing to 4.3 min.", "r²SCAN single point with band energies, 5 runs (cell with vacuum): from 1.7 min (45 atoms, 21 k-points, bands at 24 k-points) to 4.9 min (108 atoms, 8 k-points, bands at 17 k-points) on 16 vCPUs (AMD EPYC), summing to 14 min.", "r²SCAN single point with band energies (9 atoms, 147 k-points, bands at 1 k-point): 9 s on 4 vCPUs (AMD EPYC).", "HSE06 single point with band energies (9 atoms, 147 k-points, bands at 2 k-points): 21 s on 16 vCPUs (AMD EPYC).", "HSE06 single point, 5 runs (cell with vacuum): from 84 s (27 atoms, 8 k-points) to 4.7 min (72 atoms, 4 k-points) on 16 vCPUs (AMD EPYC), summing to 14 min.", "Together these used 18 vCPU-hours.", "These runs were for 5 cuts of its faces together."]}}